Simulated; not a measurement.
{"material": "amorphous Zr₀.₇P₀.₃O₁.₃₁N₀.₅₆ on monolayer WSe₂", "family": "amorphous insulators on monolayer channels", "design": {"channel": "WSe2", "host": "Zr", "guest": "P", "share": 0.3, "nitrogen": 0.3}, "what": "one periodic stack of amorphous Zr₀.₇P₀.₃O₁.₃₁N₀.₅₆ and monolayer WSe₂, with two interfaces", "formula": "W12Zr30H8N25O59P13Se24", "method": "A stack is periodic, with one perfect trigonal prismatic sheet of 12 formula units between the two faces of a film of the insulator. The film was melted and quenched alone by the learned potential PET-MAD, with every mass set to 25 u, and four hydrogens on each face, which extra anions balance (two H₂O in an oxide). Restraints kept it within 21 Å, the anions apart, and each hydrogen on an anion near its face. That potential, with D3's dispersion, laid the sheet on the film and set the stack's height. Then r²SCAN+rVV10 relaxed its atoms for up to about eight steps at Γ, and r²SCAN at one other k-point lined up the sheet and the film's middle by the potentials at their atoms. The insulator's edges are medians over 6 cells of the glass alone, which PET-MAD quenched and r²SCAN relaxed. They are from PBE0 with 1/ε∞ of exact exchange, in one snapshot of PET-MAD's zero-point and 300 K vibrations. The sheet is cut from the 2H crystal, as r²SCAN+rVV10 relaxes that. Its edges are the free sheet's in HSE06, each moved as spin–orbit coupling moves r²SCAN's. The code is our DFT code, but for the crystal, the spin–orbit shifts and the glass's ε∞, which are VASP's. VASP is version 6.6.1, in our patched build r9 for the channel, and its unpatched build for the permittivity. Stacks and cells of the glass are tested by their structures, with limits of our own, and those that fail are left out of the means. A stack fails if its film flew apart in the melt, if its film is polarised, if it holds a molecule of N₂, or if it partly crystallised. A cell of the glass fails for either of the last two reasons, and also counts as partly crystallised if neighbouring cations' bond-order vectors q₆ overlap by over 0.5 on average. One with a bond between two anions is also run in r²SCAN on 2×2×2 k-points, and fails unless it has a gap of at least 0.5 eV there. Any that fail several tests are counted under only one. The method's own check against measurements was made without these tests. A film counts as polarised if its ions' formal charges, such as −2 for O, add up to a dipole of over 15 e Å, or if its potential varies by over 1 eV with depth. That potential is r²SCAN's at the atoms, less the bulk glass's, averaged over each of six layers 3 Å deep, and without the part that the two surfaces share in the median of this design's films. In 2 of the 6 cells of the glass that count, the conduction edge passes over a different number of empty levels in the snapshot than at rest, so its shift with the vibrations is partly a change of level. In 1 of the 6 stacks that count, a cation is bonded to only a few of the film's anions, all on one side, and so may be reduced.", "check_against_measurements": {"summary": "This method failed its check, against 20 barriers for holes by photoemission on MoS₂ and WS₂ of one or more layers. A change of insulator was 1.31 eV off (root mean square), where 0.5 was allowed and predicting no change gives 1.28. The values were 1.0 eV off, and the worst, one each of TiO₂ and ZnO, 2.5 eV. Three changes of channel on silica were 0.95 eV off, against 0.57. Six conduction edges by internal photoemission were from 0.4 eV too low to 1.4 eV too high. These figures are from before hydrogen was tethered to the anions in the melt. The channel's gap, which the barrier for electrons subtracts, is unchecked, as are the density, the permittivity and the bonds.", "properties": {}}, "caveats": ["A stack has a gap if r²SCAN gives it over 0.3 eV at its one k-point. The others are averaged in, and the mean is unsound if they are the majority.", "By our own rule, a cell is partly crystallised if its cations' strongest Bragg peak is over half a perfect crystal's. Glassy ones have 0.15 to 0.4 of it, and some lie between.", "The hybrid's gaps of these glasses can miss those of real films by about 2 eV either way. Silica's is 9.9 eV against a measured 8.9 (Afanas'ev and Stesmans, 2000).", "The quick quench leaves defects in some films, such as molecules of water, or silicon with under four anions."], "caution": "Some of these results are doubtful; see the notes after them.", "this_stack": {"electron_barrier_ev": 1.08, "hole_barrier_ev": 1.641, "r2scan_gap_at_one_k_point_ev": 2.254}, "mean_of_all_stacks": {"electron_barrier_ev": 0.935, "hole_barrier_ev": 1.784, "percent_with_a_gap": 83.333}, "stacks_in_the_mean": "6 of 16", "partly_crystallised": false, "strongest_bragg_peak_of_the_cations": 0.191, "closest_pair_across_without_hydrogen": {"atoms": "Se–O", "angstrom": 3.14}, "hydrogens_on_no_anion": 0, "oxygens_with_two_or_more_hydrogens": 0, "quench_ps": 14.4, "structure_from_learned_potential": {"lattice_angstrom": [[11.424, 0.0, 0.0], [-5.712, 9.894, 0.0], [0.0, 0.0, 24.958]], "sites_fractional": [["W", 0.1579, 0.6578, 0.0574], ["Se", 0.8249, 0.3242, 0.9904], ["Se", 0.8235, 0.3237, 0.1236], ["W", 0.3238, 0.9909, 0.056], ["Se", 0.9914, 0.6565, 0.9902], ["Se", 0.9908, 0.6576, 0.1234], ["W", 0.1581, 0.1569, 0.0566], ["Se", 0.824, 0.8237, 0.9899], ["Se", 0.8247, 0.8232, 0.1235], ["W", 0.3259, 0.4908, 0.0574], ["Se", 0.991, 0.1565, 0.9908], ["Se", 0.9915, 0.1567, 0.1237], ["W", 0.4925, 0.8238, 0.0571], ["Se", 0.159, 0.4912, 0.9917], ["Se", 0.158, 0.4908, 0.1239], ["W", 0.4913, 0.3242, 0.0558], ["Se", 0.1573, 0.9907, 0.9893], ["Se", 0.1574, 0.9897, 0.1228], ["W", 0.6575, 0.6569, 0.0567], ["Se", 0.3242, 0.3246, 0.9898], ["Se", 0.3253, 0.3227, 0.1231], ["W", 0.8242, 0.9901, 0.057], ["Se", 0.4913, 0.6567, 0.9902], ["Se", 0.492, 0.6575, 0.1241], ["W", 0.6585, 0.1571, 0.0562], ["Se", 0.3258, 0.8244, 0.9909], ["Se", 0.3251, 0.8257, 0.1234], ["W", 0.8239, 0.4903, 0.0569], ["Se", 0.4918, 0.1572, 0.9892], ["Se", 0.4908, 0.1564, 0.1215], ["W", 0.991, 0.8238, 0.0563], ["Se", 0.6585, 0.4913, 0.9896], ["Se", 0.6567, 0.4896, 0.1229], ["W", 0.9907, 0.3234, 0.0574], ["Se", 0.6583, 0.9899, 0.9899], ["Se", 0.6581, 0.9914, 0.1236], ["O", 0.9198, 0.6343, 0.4732], ["O", 0.3249, 0.5224, 0.4479], ["O", 0.5365, 0.4764, 0.6449], ["Zr", 0.56, 0.3987, 0.5258], ["O", 0.1922, 0.6017, 0.7874], ["Zr", 0.3647, 0.7874, 0.8123], ["O", 0.3527, 0.7693, 0.7249], ["O", 0.2354, 0.2304, 0.6773], ["N", 0.426, 0.4181, 0.362], ["P", 0.9534, 0.2257, 0.8326], ["N", 0.5925, 0.5108, 0.2823], ["O", 0.3651, 0.9597, 0.834], ["N", 0.5619, 0.191, 0.396], ["O", 0.0739, 0.0299, 0.7444], ["O", 0.0056, 0.4775, 0.4811], ["N", 0.3486, 0.5393, 0.6493], ["Zr", 0.6078, 0.8486, 0.4072], ["O", 0.6301, 0.8011, 0.48], ["Zr", 0.41, 0.249, 0.4111], ["Zr", 0.9969, 0.9614, 0.5926], ["P", 0.6697, 0.4294, 0.2644], ["Zr", 0.9108, 0.8372, 0.3579], ["P", 0.4134, 0.2053, 0.2452], ["N", 0.3601, 0.5245, 0.2872], ["Zr", 0.2138, 0.3394, 0.6139], ["N", 0.4711, 0.2767, 0.724], ["O", 0.9876, 0.781, 0.7525], ["Zr", 0.7054, 0.8718, 0.823], ["O", 0.485, 0.5466, 0.5239], ["O", 0.3718, 0.6851, 0.5234], ["Zr", 0.0506, 0.8288, 0.4888], ["Zr", 0.6543, 0.5532, 0.3746], ["N", 0.3408, 0.925, 0.5832], ["N", 0.0165, 0.1708, 0.5814], ["O", 0.0266, 0.5391, 0.6977], ["P", 0.6961, 0.2665, 0.3598], ["O", 0.8948, 0.8483, 0.5275], ["O", 0.2147, 0.8191, 0.4723], ["O", 0.1028, 0.2939, 0.3282], ["O", 0.1769, 0.7806, 0.6625], ["O", 0.7508, 0.7382, 0.8521], ["Zr", 0.2911, 0.5389, 0.3673], ["O", 0.1246, 0.5542, 0.3715], ["O", 0.4272, 0.0154, 0.69], ["P", 0.5046, 0.5919, 0.6562], ["O", 0.6141, 0.4411, 0.8012], ["N", 0.5692, 0.2803, 0.2383], ["O", 0.0884, 0.3661, 0.6666], ["N", 0.0379, 0.9273, 0.2828], ["O", 0.367, 0.2531, 0.8151], ["O", 0.8652, 0.6307, 0.3675], ["P", 0.9535, 0.891, 0.7312], ["N", 0.8339, 0.4948, 0.626], ["Zr", 0.7378, 0.1451, 0.7587], ["O", 0.9642, 0.3996, 0.5733], ["O", 0.0223, 0.8962, 0.4197], ["O", 0.7453, 0.0558, 0.4116], ["Zr", 0.6927, 0.7455, 0.5413], ["Zr", 0.2149, 0.542, 0.7092], ["O", 0.5772, 0.4352, 0.4454], ["O", 0.1878, 0.993, 0.6324], ["O", 0.2767, 0.2519, 0.472], ["O", 0.203, 0.6867, 0.8768], ["O", 0.4317, 0.726, 0.3718], ["O", 0.7031, 0.338, 0.5157], ["O", 0.7798, 0.1622, 0.6119], ["P", 0.8525, 0.103, 0.5758], ["N", 0.0517, 0.7769, 0.5803], ["Zr", 0.1368, 0.1424, 0.3157], ["O", 0.2537, 0.4196, 0.7538], ["O", 0.7786, 0.5779, 0.7167], ["O", 0.0254, 0.2621, 0.4335], ["Zr", 0.0402, 0.5183, 0.8384], ["O", 0.6812, 0.3836, 0.3291], ["Zr", 0.6568, 0.1353, 0.4616], ["P", 0.5033, 0.2969, 0.7864], ["Zr", 0.9618, 0.6701, 0.669], ["Zr", 0.8759, 0.5042, 0.54], ["N", 0.9975, 0.3365, 0.8808], ["Zr", 0.5518, 0.0546, 0.6107], ["Zr", 0.9171, 0.2036, 0.3688], ["O", 0.6013, 0.7065, 0.6155], ["N", 0.5567, 0.908, 0.6582], ["Zr", 0.7914, 0.6375, 0.7965], ["Zr", 0.0353, 0.3264, 0.5071], ["O", 0.8339, 0.1439, 0.5172], ["P", 0.2924, 0.1728, 0.5192], ["O", 0.5021, 0.9441, 0.4424], ["Zr", 0.722, 0.8757, 0.6773], ["O", 0.7184, 0.5728, 0.5454], ["O", 0.4175, 0.1648, 0.4947], ["N", 0.8086, 0.5221, 0.2389], ["O", 0.5686, 0.6722, 0.7082], ["O", 0.5525, 0.2384, 0.6204], ["N", 0.2271, 0.4299, 0.5402], ["O", 0.2524, 0.1253, 0.3667], ["Zr", 0.2184, 0.2385, 0.7614], ["P", 0.1963, 0.8628, 0.6111], ["O", 0.9402, 0.0383, 0.3465], ["N", 0.9205, 0.861, 0.6668], ["P", 0.4744, 0.9123, 0.7088], ["Zr", 0.662, 0.4064, 0.6775], ["Zr", 0.3824, 0.8623, 0.5074], ["Zr", 0.9651, 0.537, 0.4095], ["N", 0.3412, 0.2839, 0.2676], ["N", 0.3425, 0.2565, 0.5741], ["N", 0.8107, 0.0867, 0.8321], ["O", 0.3242, 0.0612, 0.2337], ["O", 0.7443, 0.2881, 0.7047], ["O", 0.1624, 0.0343, 0.5258], ["O", 0.8108, 0.0721, 0.7085], ["N", 0.558, 0.954, 0.7651], ["Zr", 0.9122, 0.3647, 0.6509], ["P", 0.4311, 0.4368, 0.2976], ["O", 0.5594, 0.2011, 0.8075], ["Zr", 0.364, 0.1664, 0.6547], ["N", 0.7064, 0.7476, 0.3744], ["N", 0.7905, 0.9461, 0.5917], ["O", 0.739, 0.1935, 0.3197], ["O", 0.9048, 0.5719, 0.8317], ["O", 0.5076, 0.7674, 0.8437], ["O", 0.572, 0.0354, 0.5334], ["N", 0.8066, 0.8495, 0.7564], ["O", 0.9355, 0.3194, 0.789], ["N", 0.8228, 0.3333, 0.4014], ["P", 0.3508, 0.5441, 0.5084], ["O", 0.0714, 0.2031, 0.818], ["H", 0.9754, 0.9032, 0.2503], ["H", 0.3635, 0.5647, 0.2507], ["H", 0.8589, 0.4753, 0.2262], ["H", 0.1087, 0.9029, 0.2711], ["H", 0.2136, 0.7221, 0.9128], ["H", 0.4833, 0.1076, 0.8182], ["H", 0.0287, 0.3161, 0.9157], ["H", 0.2944, 0.9597, 0.8548]]}, "structure_after_r2scan": {"lattice_angstrom": [[11.424, 0.0, 0.0], [-5.712, 9.894, 0.0], [0.0, 0.0, 24.958]], "sites_fractional": [["W", 0.1618, 0.6497, 0.0571], ["Se", 0.8281, 0.3156, 0.9897], ["Se", 0.8274, 0.3153, 0.1236], ["W", 0.3281, 0.9829, 0.0561], ["Se", 0.9949, 0.6482, 0.9895], ["Se", 0.9944, 0.6492, 0.1236], ["W", 0.162, 0.1487, 0.0562], ["Se", 0.8283, 0.8159, 0.9892], ["Se", 0.8285, 0.8149, 0.1234], ["W", 0.3297, 0.4827, 0.0569], ["Se", 0.9948, 0.1485, 0.99], ["Se", 0.9955, 0.1487, 0.1235], ["W", 0.4959, 0.8153, 0.0568], ["Se", 0.1635, 0.484, 0.991], ["Se", 0.1622, 0.4827, 0.1239], ["W", 0.4954, 0.3155, 0.0553], ["Se", 0.1615, 0.9822, 0.9889], ["Se", 0.1609, 0.9816, 0.1229], ["W", 0.6617, 0.6489, 0.056], ["Se", 0.328, 0.3161, 0.9891], ["Se", 0.3295, 0.3148, 0.123], ["W", 0.8283, 0.9818, 0.0566], ["Se", 0.495, 0.6488, 0.9893], ["Se", 0.4962, 0.6491, 0.1238], ["W", 0.6618, 0.1486, 0.0561], ["Se", 0.3297, 0.8165, 0.9906], ["Se", 0.3291, 0.817, 0.1237], ["W", 0.8278, 0.4821, 0.0566], ["Se", 0.4953, 0.1484, 0.9886], ["Se", 0.495, 0.1486, 0.1221], ["W", 0.9948, 0.8155, 0.0561], ["Se", 0.6624, 0.4828, 0.9887], ["Se", 0.6602, 0.4816, 0.1226], ["W", 0.9948, 0.3158, 0.0569], ["Se", 0.662, 0.9815, 0.9894], ["Se", 0.6621, 0.9825, 0.1235], ["O", 0.9181, 0.6367, 0.4739], ["O", 0.3352, 0.5341, 0.4489], ["O", 0.5335, 0.4768, 0.6474], ["Zr", 0.5579, 0.3997, 0.526], ["O", 0.1977, 0.5993, 0.7876], ["Zr", 0.3667, 0.786, 0.8133], ["O", 0.3527, 0.7713, 0.7256], ["O", 0.2344, 0.2315, 0.6754], ["N", 0.424, 0.4223, 0.3623], ["P", 0.9583, 0.2269, 0.8317], ["N", 0.5894, 0.5149, 0.2826], ["O", 0.3669, 0.9591, 0.8335], ["N", 0.5587, 0.1944, 0.3968], ["O", 0.0785, 0.0318, 0.7439], ["O", 0.003, 0.4801, 0.4815], ["N", 0.3496, 0.5446, 0.6484], ["Zr", 0.61, 0.8555, 0.4091], ["O", 0.6279, 0.8078, 0.4828], ["Zr", 0.4027, 0.2497, 0.4098], ["Zr", 0.9964, 0.9625, 0.5928], ["P", 0.6635, 0.4305, 0.2649], ["Zr", 0.9096, 0.8391, 0.359], ["P", 0.4045, 0.2105, 0.2458], ["N", 0.3584, 0.5324, 0.2894], ["Zr", 0.2155, 0.344, 0.6136], ["N", 0.4597, 0.2737, 0.7254], ["O", 0.9869, 0.7832, 0.753], ["Zr", 0.7047, 0.8741, 0.823], ["O", 0.4854, 0.5496, 0.5266], ["O", 0.3717, 0.6877, 0.5268], ["Zr", 0.051, 0.8302, 0.4892], ["Zr", 0.6511, 0.5546, 0.3762], ["N", 0.3422, 0.9302, 0.5842], ["N", 0.018, 0.1737, 0.5813], ["O", 0.0252, 0.5409, 0.6989], ["P", 0.6922, 0.2692, 0.3603], ["O", 0.8942, 0.8484, 0.528], ["O", 0.2142, 0.8169, 0.4749], ["O", 0.0811, 0.2831, 0.319], ["O", 0.1772, 0.7816, 0.6628], ["O", 0.7496, 0.7383, 0.8506], ["Zr", 0.2956, 0.5523, 0.3697], ["O", 0.1261, 0.5613, 0.3726], ["O", 0.4337, 0.0194, 0.6922], ["P", 0.505, 0.5953, 0.6573], ["O", 0.6194, 0.4367, 0.7983], ["N", 0.56, 0.281, 0.2396], ["O", 0.0893, 0.3706, 0.6656], ["N", 0.0234, 0.9236, 0.2801], ["O", 0.3708, 0.2559, 0.8184], ["O", 0.8615, 0.6316, 0.3684], ["P", 0.9552, 0.8946, 0.7314], ["N", 0.8314, 0.4951, 0.6271], ["Zr", 0.7362, 0.1477, 0.7598], ["O", 0.9641, 0.4025, 0.5737], ["O", 0.0278, 0.8959, 0.4192], ["O", 0.7448, 0.061, 0.4132], ["Zr", 0.6924, 0.7473, 0.5422], ["Zr", 0.216, 0.5448, 0.7087], ["O", 0.5712, 0.4367, 0.446], ["O", 0.1867, 0.994, 0.6332], ["O", 0.2721, 0.2499, 0.4713], ["O", 0.2011, 0.6869, 0.8754], ["O", 0.4333, 0.7384, 0.373], ["O", 0.7024, 0.3396, 0.5151], ["O", 0.7811, 0.1651, 0.6114], ["P", 0.8541, 0.1055, 0.5757], ["N", 0.0517, 0.7803, 0.5808], ["Zr", 0.1272, 0.1399, 0.3105], ["O", 0.2568, 0.4197, 0.7516], ["O", 0.7779, 0.5837, 0.7157], ["O", 0.0306, 0.2778, 0.4301], ["Zr", 0.0413, 0.5175, 0.8365], ["O", 0.6758, 0.385, 0.3294], ["Zr", 0.6552, 0.1418, 0.4627], ["P", 0.5016, 0.2935, 0.7871], ["Zr", 0.9618, 0.6719, 0.6693], ["Zr", 0.8747, 0.5058, 0.5405], ["N", 0.002, 0.3377, 0.88], ["Zr", 0.5554, 0.0594, 0.6119], ["Zr", 0.9133, 0.2052, 0.3674], ["O", 0.606, 0.7082, 0.6172], ["N", 0.5562, 0.9082, 0.6579], ["Zr", 0.7931, 0.6381, 0.7963], ["Zr", 0.0338, 0.3287, 0.5058], ["O", 0.8362, 0.1467, 0.5169], ["P", 0.2913, 0.1738, 0.519], ["O", 0.502, 0.9499, 0.444], ["Zr", 0.7229, 0.8794, 0.6785], ["O", 0.7175, 0.5729, 0.5461], ["O", 0.4153, 0.1651, 0.4942], ["N", 0.8023, 0.5208, 0.2388], ["O", 0.5663, 0.6753, 0.7097], ["O", 0.5524, 0.2408, 0.6219], ["N", 0.2254, 0.4306, 0.5389], ["O", 0.2474, 0.1329, 0.3632], ["Zr", 0.2264, 0.2411, 0.7602], ["P", 0.1968, 0.8649, 0.6119], ["O", 0.9381, 0.037, 0.3498], ["N", 0.9207, 0.8638, 0.6671], ["P", 0.4766, 0.9123, 0.7094], ["Zr", 0.6604, 0.4092, 0.6794], ["Zr", 0.3845, 0.8654, 0.509], ["Zr", 0.9636, 0.5398, 0.4097], ["N", 0.3353, 0.2931, 0.2667], ["N", 0.3432, 0.2592, 0.5734], ["N", 0.8139, 0.089, 0.8313], ["O", 0.31, 0.0677, 0.2339], ["O", 0.7428, 0.291, 0.7059], ["O", 0.1612, 0.0357, 0.5263], ["O", 0.8102, 0.0794, 0.7078], ["N", 0.5623, 0.9494, 0.7653], ["Zr", 0.9111, 0.366, 0.6514], ["P", 0.428, 0.4426, 0.2978], ["O", 0.5576, 0.1958, 0.8058], ["Zr", 0.3621, 0.1664, 0.6544], ["N", 0.7063, 0.7504, 0.3778], ["N", 0.7911, 0.9487, 0.5917], ["O", 0.735, 0.1956, 0.3202], ["O", 0.9063, 0.5723, 0.8301], ["O", 0.5091, 0.7689, 0.8464], ["O", 0.5734, 0.0413, 0.5346], ["N", 0.8089, 0.8573, 0.7558], ["O", 0.938, 0.3197, 0.7881], ["N", 0.8203, 0.3372, 0.4013], ["P", 0.3526, 0.5486, 0.5099], ["O", 0.0762, 0.2051, 0.817], ["H", 0.9531, 0.8978, 0.2504], ["H", 0.3505, 0.5642, 0.2525], ["H", 0.852, 0.4721, 0.2275], ["H", 0.0903, 0.8966, 0.2658], ["H", 0.2056, 0.7273, 0.9099], ["H", 0.4796, 0.1011, 0.817], ["H", 0.0504, 0.3268, 0.9118], ["H", 0.2949, 0.9641, 0.8514]]}, "definitions": "The barrier for holes is the channel's valence edge less the insulator's, and that for electrons is the insulator's conduction edge less the channel's. By our own rule, the glass's valence edge passes over one filled level for every 20 anions, which in oxides usually puts it 0.2 to 0.7 eV under the highest, and with nitrogen can put it further. Its conduction edge passes over up to as many empty levels that are spread over fewer than ten atoms.", "notes_on_the_results": {"caveats": ["The barriers rest on the dipoles of the film's faces, which the potential and the assumed amount of hydrogen set, and the standard errors leave that out. The potential feels no long-range field, and nothing keeps a film unpolarised. So a stack's barriers are for the film's middle, between faces whose own can differ by up to 1 eV in the stacks that count. An insulator that is grown on a sheet may meet it quite differently, and its screening of the sheet's gap isn't included."]}, "run_times": ["r²SCAN and HSE06 on the channel in our DFT code, 2 runs (3 to 12 atoms): 24 to 45 s each on 16 vCPUs (AMD EPYC, Intel Xeon).", "melt, quench and vibrations of the glass with PET-MAD, 6 runs (106 atoms): 2,125 to 3,042 s each on 4 vCPUs (AMD EPYC).", "r²SCAN relaxation of the glass in our DFT code, 6 runs (106 atoms): 198 to 1,381 s each on 16 vCPUs (AMD EPYC, Intel Xeon).", "levels of the glass in our DFT code, once with HSE06 and twice with dielectric-dependent PBE0, 6 runs (106 atoms): 187 to 373 s each on 16 vCPUs (AMD EPYC).", "melt and quench of the film with PET-MAD, 16 runs (135 atoms): 894 to 3,313 s each on 4 vCPUs (AMD EPYC, Intel Xeon).", "relaxation of the sheet on the film with PET-MAD and D3, 16 runs (171 atoms): 545 to 846 s each on 4 vCPUs (AMD EPYC).", "r²SCAN+rVV10 relaxation of the stack in our DFT code, 16 runs (171 atoms): 83 to 213 s each on 16 vCPUs (AMD EPYC, Intel Xeon)."]}